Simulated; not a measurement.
{"material": "amorphous SiO₂/largely crystalline HfO₂ with an oxide layer of Ga, at 10.9×10¹⁴ cations/cm²", "family": "thinner and thicker dipole layers between amorphous silica and largely crystalline hafnia", "design": {"dopant": "Ga", "codopant": null, "share": 50, "cations": 12}, "added_cations_1e14_per_cm2": {"Ga": 10.88}, "method": "Learned potentials made this structure. NEP89 quenched the two films, and PET-MAD relaxed them, and then, with every mass set to 25 u, melted the middle of the stack at 5000 K, held it at 3200 K for 4.5 ps, cooled it to 1400 K in 9 ps and then to 100 K, and relaxed it. r²SCAN at 500 eV (PAW, Γ point, dipole correction) then relaxed it for up to 12 steps, towards 0.12 eV/Å. Atoms tagged 0 stayed where the potentials put them, and those tagged 2 moved as one body. The undoped stacks' and crystalline oxides' values were calculated beforehand in the DFT code, with the same PAW files. A threshold shift is the vacuum step of a blank, which is the same stack with a layer of HfO₂, less this stack's. The blank's layer has as many cations as this one. What HSE06 adds to the blank is taken from a blank with eight. No cell was tested for whether bonds still join the silica to the hafnia.", "check_against_measurements": "At this dose the method failed its check. With La, Al and Y, mean shifts from the blank were 0.37 V off, where predicting no shift gives 0.29, though the three came out in the measured order. From the stack with no layer, which wasn't the check's zero, they were 0.20 V off. The measured values were interpolated or scaled from other doses, and the other elements and quantities are unchecked at this one. No measured shift was compared for Ga.", "limits": "There is no silicon channel, gate metal or fixed charge, and the layer was put at the interface by hand. The potentials have no explicit long-range electrostatics. PET-MAD's energies favour large dipoles more than r²SCAN's do, so it probably exaggerates differences between layers. The slab's free faces can set its gap. The melt's height is fixed by an assumed volume for each oxide, which the added thickness mostly repeats.", "note": "This is one small glass. Its step scatters from glass to glass by 0.6 to 1.2 V, depending on the layer, so only the mean of many is a prediction. A state's shares are as the DFT code divides it among the atoms, and another division would give other shares.", "zero_of_the_shifts": "The blank only adds HfO₂ to HfO₂, which should shift nothing, yet its vacuum step lies 0.41 ± 0.05 V from that of the stack with no layer, for an unknown cause. So the zero of these shifts is unsure by about that much, and those from the blank were mostly more negative than the measured ones.", "threshold_shift_of_all_cells_V": {"mean": 0.132, "standard_error": 0.076, "cells": 128, "mean_from_the_stack_with_no_layer": 0.542}, "r2SCAN": {"vacuum_step_hafnia_less_silica_eV": -2.853, "slab_gap_eV": 3.544, "highest_filled_state_shares": {"O": 0.96, "Si": 0.04, "Hf": 0.0, "Ga": 0.01}, "lowest_empty_state_shares": {"O": 0.51, "Si": 0.0, "Hf": 0.34, "Ga": 0.15}, "threshold_shift_V": 1.708, "largest_force_left_eV_per_angstrom": 0.07, "dopants": {"Ga": {"effective_coordination_number": 4.04, "oxygen_bond_angstrom": 1.865, "share_of_its_oxygens_on_Si": 0.29, "share_of_its_oxygens_on_Hf": 0.63}}, "Si_O_Si_bridges": 42, "oxygens_on_one_Si": 12, "O_O_bonds": 0}, "structure_from_the_learned_potentials": {"cell_angstrom": [10.5, 10.5, 29.0], "elements": "O Si Si O O Si Si O O Si O O Si O O O O O Si O O O O O O O O O Si O O Si O O O Si Si O O O Si O O O Si O O Si O O Si Si Si O Si O O O O Si O O Si Si Si O Si Si O O O O O O Hf O Hf Hf O O O O Hf Hf O Hf O O O O O O Hf Hf O O Hf Hf O O Hf O O Hf Hf O O O O Hf Hf O O Hf O O Hf O O O O O Hf O O Hf O Hf O Hf O O O O Hf O O O Hf O O O O Hf O O Ga O O Ga O O Ga O O Ga O O Ga O O Ga Ga O Ga Ga O Ga O O O Ga Ga O", "tags": "011101000001011010001111010101010000000011110111101000111001010111011001112211222121221112221211221122122221111211211122121212111222221211221121111111111111111111111111111111", "positions_angstrom": [[0.079, 10.281, 7.374], [8.647, 3.804, 12.351], [7.249, 5.61, 10.371], [1.036, 3.725, 9.557], [1.404, 2.57, 7.17], [5.903, 3.761, 8.534], [5.028, 10.358, 6.738], [2.867, 2.865, 5.06], [10.083, 4.404, 7.394], [9.795, 4.608, 5.782], [2.537, 8.238, 8.142], [8.902, 2.336, 11.708], [1.362, 2.436, 5.549], [8.97, 8.336, 11.348], [4.468, 0.393, 10.635], [9.0, 10.304, 5.215], [7.55, 7.034, 9.67], [5.268, 10.115, 8.317], [1.043, 3.939, 7.97], [8.203, 4.44, 5.431], [8.741, 9.126, 8.805], [7.164, 4.508, 9.212], [0.938, 2.106, 11.572], [0.639, 8.894, 9.898], [4.459, 1.349, 6.435], [10.331, 10.374, 11.985], [0.972, 0.906, 5.158], [4.727, 8.226, 10.384], [0.024, 10.211, 5.736], [1.692, 4.545, 12.08], [4.045, 9.175, 6.205], [4.652, 2.01, 10.725], [6.815, 3.069, 7.214], [0.403, 8.743, 5.215], [2.076, 5.134, 7.575], [9.358, 0.05, 8.426], [3.682, 5.298, 7.797], [0.218, 3.483, 5.022], [10.279, 6.094, 5.332], [7.656, 1.917, 5.095], [5.019, 7.156, 11.633], [6.618, 0.443, 16.768], [9.799, 4.215, 13.453], [3.243, 2.814, 10.625], [0.621, 7.326, 5.955], [4.712, 4.991, 9.031], [5.294, 2.376, 12.127], [5.276, 9.693, 9.905], [6.828, 9.616, 10.393], [2.228, 7.192, 5.745], [0.02, 8.832, 11.431], [4.264, 2.882, 5.906], [7.805, 0.562, 5.96], [8.265, 0.832, 7.505], [10.076, 1.296, 11.236], [5.488, 2.459, 9.404], [8.459, 5.022, 11.31], [6.435, 10.212, 5.956], [4.238, 3.925, 7.163], [1.676, 6.307, 16.314], [4.31, 6.599, 7.043], [1.498, 6.474, 9.819], [3.308, 7.849, 6.754], [1.772, 3.325, 10.939], [1.165, 7.736, 8.86], [9.792, 0.983, 9.671], [7.058, 3.302, 5.643], [7.982, 8.523, 10.084], [5.916, 5.838, 11.243], [5.545, 3.432, 5.026], [0.199, 7.421, 7.54], [0.47, 7.403, 16.371], [4.478, 7.246, 20.315], [1.604, 2.406, 14.637], [4.216, 3.757, 22.452], [0.334, 3.76, 23.927], [6.108, 8.971, 19.867], [3.326, 7.217, 18.524], [5.631, 5.512, 21.97], [3.101, 5.506, 22.164], [2.775, 0.255, 23.975], [4.166, 10.06, 14.83], [6.879, 2.006, 23.553], [0.543, 5.498, 19.76], [8.353, 5.507, 22.165], [6.88, 9.005, 23.553], [2.279, 2.481, 17.216], [1.867, 0.4, 19.916], [9.662, 3.465, 15.977], [8.025, 7.255, 23.977], [5.584, 3.76, 23.925], [5.628, 2.01, 21.967], [3.272, 3.764, 18.441], [1.63, 9.004, 23.554], [10.231, 9.383, 18.203], [1.772, 7.134, 19.911], [1.63, 5.506, 23.555], [4.217, 7.257, 22.454], [5.54, 7.193, 15.748], [2.235, 9.012, 18.351], [1.63, 2.006, 23.553], [0.334, 0.259, 23.926], [4.436, 3.725, 20.305], [9.467, 3.757, 22.453], [9.466, 7.258, 22.453], [0.333, 7.261, 23.929], [0.379, 2.01, 21.969], [9.778, 3.667, 20.317], [5.957, 7.868, 12.757], [5.291, 9.287, 16.23], [5.782, 5.569, 19.885], [3.102, 9.006, 22.165], [7.111, 9.036, 15.136], [0.313, 1.942, 16.307], [8.025, 0.255, 23.976], [9.408, 5.454, 18.545], [8.619, 0.258, 18.417], [7.655, 2.278, 18.319], [2.775, 7.253, 23.977], [3.102, 2.008, 22.164], [4.406, 5.449, 18.301], [8.352, 9.007, 22.165], [3.217, 1.158, 15.524], [2.776, 3.756, 23.978], [9.297, 0.478, 16.356], [9.466, 0.257, 22.452], [4.575, 0.237, 20.202], [6.012, 2.125, 19.859], [9.759, 0.257, 20.302], [4.215, 0.257, 22.452], [5.583, 0.261, 23.926], [0.381, 5.511, 21.97], [8.352, 2.008, 22.163], [5.583, 7.26, 23.928], [0.712, 9.014, 19.885], [0.38, 9.01, 21.969], [1.436, 0.108, 15.95], [4.968, 2.279, 15.164], [6.88, 5.506, 23.554], [5.63, 9.01, 21.97], [6.965, 5.995, 18.193], [7.014, 3.932, 20.088], [8.026, 3.756, 23.977], [0.66, 1.995, 19.959], [4.978, 2.581, 18.152], [6.848, 3.972, 16.192], [6.507, 5.802, 16.454], [0.878, 7.822, 12.331], [9.805, 7.35, 20.232], [8.488, 3.846, 18.912], [7.743, 8.827, 18.506], [1.784, 5.478, 17.855], [1.115, 4.04, 13.89], [3.011, 7.219, 16.518], [7.03, 7.187, 20.365], [7.87, 0.163, 15.285], [7.84, 6.111, 15.084], [1.638, 5.302, 15.087], [8.387, 4.296, 14.981], [7.616, 1.417, 14.102], [4.916, 8.622, 18.223], [6.769, 7.427, 14.27], [3.353, 10.483, 18.842], [7.046, 0.335, 19.848], [6.16, 2.304, 16.714], [8.35, 7.097, 18.983], [10.219, 1.835, 18.265], [1.93, 6.508, 11.598], [7.356, 3.847, 13.393], [3.988, 0.321, 17.193], [1.773, 3.733, 19.802], [0.953, 9.094, 16.805], [6.152, 2.36, 13.666], [3.607, 6.659, 12.181]]}, "structure_after_r2SCAN": {"cell_angstrom": [10.5, 10.5, 29.0], "elements": "O Si Si O O Si Si O O Si O O Si O O O O O Si O O O O O O O O O Si O O Si O O O Si Si O O O Si O O O Si O O Si O O Si Si Si O Si O O O O Si O O Si Si Si O Si Si O O O O O O Hf O Hf Hf O O O O Hf Hf O Hf O O O O O O Hf Hf O O Hf Hf O O Hf O O Hf Hf O O O O Hf Hf O O Hf O O Hf O O O O O Hf O O Hf O Hf O Hf O O O O Hf O O O Hf O O O O Hf O O Ga O O Ga O O Ga O O Ga O O Ga O O Ga Ga O Ga Ga O Ga O O O Ga Ga O", "tags": "011101000001011010001111010101010000000011110111101000111001010111011001112211222121221112221211221122122221111211211122121212111222221211221121111111111111111111111111111111", "positions_angstrom": [[0.079, 10.281, 7.374], [8.626, 3.87, 12.257], [7.213, 5.649, 10.316], [0.962, 3.744, 9.553], [1.404, 2.57, 7.17], [5.872, 3.763, 8.5], [5.028, 10.358, 6.738], [2.867, 2.865, 5.06], [10.083, 4.404, 7.394], [9.795, 4.608, 5.782], [2.537, 8.238, 8.142], [8.875, 2.378, 11.666], [1.362, 2.436, 5.549], [8.947, 8.352, 11.349], [4.446, 0.403, 10.633], [9.0, 10.304, 5.215], [7.494, 7.084, 9.643], [5.268, 10.115, 8.317], [1.043, 3.939, 7.97], [8.203, 4.44, 5.431], [8.729, 9.14, 8.82], [7.118, 4.55, 9.163], [0.906, 2.145, 11.581], [0.624, 8.91, 9.89], [4.459, 1.349, 6.435], [10.295, 10.404, 11.974], [0.972, 0.906, 5.158], [4.703, 8.236, 10.327], [0.024, 10.211, 5.736], [1.708, 4.579, 12.018], [4.045, 9.175, 6.205], [4.596, 2.024, 10.656], [6.815, 3.069, 7.214], [0.403, 8.743, 5.215], [2.076, 5.134, 7.575], [9.358, 0.05, 8.426], [3.682, 5.298, 7.797], [0.218, 3.483, 5.022], [10.279, 6.094, 5.332], [7.656, 1.917, 5.095], [4.999, 7.184, 11.578], [6.562, 0.552, 16.649], [9.765, 4.297, 13.364], [3.169, 2.778, 10.507], [0.621, 7.326, 5.955], [4.667, 4.983, 9.051], [5.173, 2.48, 12.063], [5.262, 9.711, 9.895], [6.807, 9.649, 10.412], [2.228, 7.192, 5.745], [-0.002, 8.858, 11.418], [4.264, 2.882, 5.906], [7.805, 0.562, 5.96], [8.265, 0.832, 7.505], [10.055, 1.327, 11.215], [5.472, 2.453, 9.366], [8.464, 5.076, 11.212], [6.435, 10.212, 5.956], [4.238, 3.925, 7.163], [1.599, 6.446, 16.154], [4.31, 6.599, 7.043], [1.488, 6.493, 9.815], [3.308, 7.849, 6.754], [1.74, 3.34, 10.897], [1.158, 7.749, 8.849], [9.798, 1.002, 9.656], [7.058, 3.302, 5.643], [7.953, 8.553, 10.089], [5.902, 5.859, 11.229], [5.545, 3.432, 5.026], [0.199, 7.421, 7.54], [0.374, 7.518, 16.204], [4.37, 7.377, 20.152], [1.566, 2.519, 14.548], [4.116, 3.897, 22.281], [0.234, 3.9, 23.755], [6.013, 9.116, 19.701], [3.234, 7.368, 18.364], [5.532, 5.652, 21.798], [3.002, 5.647, 21.993], [2.676, 0.396, 23.803], [4.14, 10.166, 14.653], [6.78, 2.146, 23.381], [0.453, 5.643, 19.584], [8.254, 5.647, 21.993], [6.781, 9.145, 23.381], [2.173, 2.551, 17.169], [1.781, 0.544, 19.774], [9.6, 3.577, 15.885], [7.926, 7.395, 23.805], [5.485, 3.9, 23.753], [5.529, 2.15, 21.796], [3.184, 3.903, 18.296], [1.531, 9.144, 23.383], [10.139, 9.503, 18.041], [1.666, 7.277, 19.738], [1.531, 5.646, 23.384], [4.118, 7.397, 22.282], [5.474, 7.302, 15.611], [2.15, 9.169, 18.199], [1.531, 2.146, 23.381], [0.235, 0.4, 23.754], [4.333, 3.866, 20.14], [9.368, 3.897, 22.281], [9.367, 7.398, 22.281], [0.234, 7.401, 23.757], [0.28, 2.15, 21.798], [9.677, 3.796, 20.147], [5.94, 7.957, 12.657], [5.225, 9.378, 16.071], [5.688, 5.714, 19.712], [3.003, 9.146, 21.993], [7.069, 9.134, 15.024], [0.252, 2.046, 16.176], [7.926, 0.395, 23.804], [9.312, 5.597, 18.394], [8.525, 0.393, 18.248], [7.575, 2.407, 18.188], [2.676, 7.394, 23.806], [3.002, 2.148, 21.992], [4.315, 5.588, 18.125], [8.253, 9.147, 21.993], [3.162, 1.231, 15.347], [2.677, 3.896, 23.807], [9.24, 0.585, 16.199], [9.366, 0.398, 22.28], [4.47, 0.378, 20.029], [5.932, 2.26, 19.693], [9.67, 0.388, 20.143], [4.116, 0.397, 22.28], [5.484, 0.401, 23.754], [0.282, 5.651, 21.799], [8.253, 2.148, 21.991], [5.484, 7.4, 23.756], [0.62, 9.169, 19.719], [0.281, 9.15, 21.797], [1.371, 0.212, 15.797], [4.879, 2.413, 15.045], [6.781, 5.646, 23.383], [5.531, 9.15, 21.798], [6.868, 6.141, 18.046], [6.919, 4.08, 19.926], [7.927, 3.896, 23.806], [0.583, 2.144, 19.788], [4.892, 2.71, 18.001], [6.787, 4.076, 16.073], [6.42, 5.897, 16.311], [0.863, 7.859, 12.327], [9.7, 7.498, 20.073], [8.392, 3.989, 18.744], [7.648, 8.964, 18.355], [1.695, 5.617, 17.692], [1.08, 4.134, 13.779], [2.917, 7.384, 16.357], [6.93, 7.33, 20.214], [7.799, 0.265, 15.152], [7.792, 6.214, 14.987], [1.595, 5.417, 14.95], [8.345, 4.412, 14.869], [7.523, 1.561, 14.032], [4.835, 8.742, 18.068], [6.75, 7.528, 14.16], [3.245, 10.663, 18.658], [6.949, 0.471, 19.692], [6.072, 2.408, 16.56], [8.253, 7.24, 18.826], [10.124, 1.932, 18.12], [1.926, 6.559, 11.575], [7.32, 3.959, 13.282], [3.928, 0.427, 17.016], [1.679, 3.893, 19.657], [0.845, 9.21, 16.634], [6.084, 2.508, 13.556], [3.6, 6.695, 12.168]]}, "run_times": ["melt and quench of 2 cells with the learned potential PET-MAD, 64 runs (174 atoms): 2,351 to 6,699 s each on 4 vCPUs (AMD EPYC, Intel Xeon).", "r²SCAN relaxation, 128 runs (174 atoms): 99 to 1,350 s each on 16 vCPUs (AMD EPYC, Intel Xeon).", "HSE06 single point, 4 runs (174 atoms): 418 to 975 s each on 16 vCPUs (AMD EPYC, Intel Xeon)."]}